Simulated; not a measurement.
{"formula": "PbEuBr4", "space_group": "R-3m", "property": "orbital make-up of the electronic states", "method": {"name": "r²SCAN+rVV10, with Löwdin's projections of the states", "program": "our DFT code", "known_error": "In our tests on 61 crystals, our DFT code and VASP agreed within 0.05 eV on a centre and 1 point on a share nine times in ten, but another choice of orbitals often changes a share by 10 to 60% of itself, and typically moves a centre by 0.1 eV, or by 0.3 for an early metal's d and 0.7 for a metal's p."}, "notes": ["Our DFT code projects the states on free atoms' orbitals, made orthogonal by Löwdin's method, and our own script averages over energy, so counts and shares are approximate.", "A shell's centre is the mean energy of the middle 80% of its filled states, over all its element's atoms, and its marks are the means around their 10% and 90% points. Its count includes its share of the bonds, so a formally empty shell has one too.", "Energies are from the Fermi level, and states are counted down to −12 eV, or −17 for Pb 6s, Pb 6p, Eu 5d and Br 4p. A shell may have gaps between its marks, so its centre is a mean and needn't be a level. Weight in a distant band can pull a mark far out, and the centre too.", "Densities of states are of both spins, and are converged to about 5%, except beside narrow peaks and in dips. Those at the Fermi level are averaged over about 0.1 eV, so beside a steep edge they take in its tail.", "The rest of the states lies in shells that aren't named, such as most elements' outer s, or in no orbital, as between the atoms. Most metals' empty p shells aren't projected on, so their neighbours' counts and shares take in part of that weight.", "The d shell of Eu is wide enough to take in part of the neighbours' states, so its weight in the filled states and at the Fermi level can be too high.", "These states are calculated without spin–orbit coupling, which would split Br 4p, Eu 4f and Pb 6p.", "The remaining notes are on the crystal's structure and ground state.", "r²SCAN can make the volume of a compound of divalent Eu 5% too small."], "caution": "Some of these results are doubtful; see the notes after them.", "values": {"filled_shells": {"Pb 6s": {"electrons_per_atom": 1.9, "centre_eV": -9.24, "lower_mark_eV": -10.1, "upper_mark_eV": -3.3}, "Pb 6p": {"electrons_per_atom": 1.3, "centre_eV": null, "lower_mark_eV": null, "upper_mark_eV": -4.6}, "Eu 5d": {"electrons_per_atom": 1.2, "centre_eV": null, "lower_mark_eV": null, "upper_mark_eV": -4.2}, "Eu 4f": {"electrons_per_atom": 7.0, "centre_eV": -0.19, "lower_mark_eV": -0.3, "upper_mark_eV": -0.1}, "Br 4p": {"electrons_per_atom": 5.4, "centre_eV": -4.61, "lower_mark_eV": -5.6, "upper_mark_eV": -3.7}}, "states_at_the_fermi_level_per_eV_per_atom": 0.12, "mean_states_per_eV_per_atom_in_ranges_from_the_fermi_level": {"−1.5 to 0 eV": 0.78, "−0.3 to 0 eV": 3.89, "0 to 0.3 eV": 0.043, "0 to 1.5 eV": 0.25}, "shares_at_the_fermi_level_percent": {"Eu 4f": 95, "Pb 6p": 3, "Br 4p": 2, "the rest": 1}, "states_at_the_fermi_level_per_eV_per_atom_of_its_element": {"Pb 6s": 0.0, "Pb 6p": 0.018, "Eu 5d": 0.002, "Eu 4f": 0.66, "Br 4p": 0.003}}, "structure": {"cell": {"a": 4.434, "c": 74.494}, "sites": [["Pb", "3a", 0, 0, 0], ["Pb", "3b", 0, 0, 0.5], ["Eu", "6c", 0, 0, 0.0835], ["Br", "6c", 0, 0, 0.1888], ["Br", "6c", 0, 0, 0.2712], ["Br", "6c", 0, 0, 0.3555], ["Br", "6c", 0, 0, 0.4382]], "relaxed_in": "r²SCAN+rVV10", "starting_structure": "a calculated one, made by putting other elements into a structure from the Materials Project or the Crystallography Open Database and relaxing it with the learned potential PET-OMat"}, "ground_state": {"method": "r²SCAN+rVV10", "program": "our DFT code", "energy_above_hull_meV_per_atom": 52, "magnetic_order": "ferromagnetic", "kind_of_order_is_decided_in_this_method": false}, "notes_on_the_results": {"notes": ["Part of Pb 6p lies far down, among the s bands, which pull its lower mark down to −14.8 eV, and can pull its centre too, which comes out at −6.10 eV, so neither is given as a value.", "Part of Eu 5d lies far down, among the s bands, which pull its lower mark down to −16.7 eV, and can pull its centre too, which comes out at −6.63 eV, so neither is given as a value.", "Averaged over about 0.1 eV, the curve that gives the ranges' means has 0.512 at its own Fermi level, so the figures at the Fermi level depend much on how the states are smeared and sampled.", "Within 1.5 eV of the Fermi level the density of states, per eV and atom and averaged over about 0.1 eV, is highest (5.45) at −0.20 eV. It stays above half of that from −0.28 to −0.08 eV. Unaveraged, it is under 0.002, as in a gap or a very light band, from about −2.98 to −0.28 eV.", "The remaining notes are on the crystal's structure and ground state.", "The magnetic order is undecided, since the lowest states are too close to rank with confidence.", "r²SCAN puts europium's filled 4f states too high, which often closes a gap, and then makes its magnetic order unreliable. In that functional the crystal's electrons nearly fill whole bands, so the real one may well be a semiconductor.", "Spin–orbit coupling takes the ground state's density of states at the Fermi level from 0.12 to 0.97 per eV per atom. So large a change may come from a sharp peak, and is then unreliable.", "r²SCAN+rVV10 can choose the wrong magnetic order in a metal."]}, "run_times": {"this_property": ["Our DFT code, r²SCAN+rVV10 single point with density of states, 2 runs (12 atoms, 17×17×17 k-mesh for the density of states, spin-polarised): 13 min (9×9×9 k-mesh) and 17 min (14×14×14 k-mesh) on 16 vCPUs (Intel Xeon).", "Our DFT code, r²SCAN+rVV10 single point with density of states (12 atoms, 9×9×9 k-mesh, 17×17×17 k-mesh for the density of states, spin-polarised): 7.7 min on 32 vCPUs (Intel Xeon).", "Together these used 12 vCPU-hours."]}}